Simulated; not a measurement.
{"formula": "BaLaCuTe3", "space_group": "Cmcm", "property": "dielectric response", "method": {"name": "r²SCAN perturbation theory for the field, and r²SCAN+rVV10 finite displacements for the vibrations, at 0 K", "program": "dft", "known_error": "In our tests against measurements, in r²SCAN, electronic permittivities over 5, in transition metals' compounds, were typically 16% too high (12 crystals), and static ones under 20 in those compounds were 13% off (10, mostly measured at room temperature)."}, "notes": ["In our tests on crystals that have gaps under 1.5 eV and no Pb or Bi, the electronic permittivity was up to 40% off.", "Our six compounds of Cu had electronic permittivities 15 to 38% too high.", "The indices and the reflectance, at normal incidence, hold well below the gap and above the vibrations, and the polarisability is by Clausius and Mossotti's relation. A single permittivity is a mean over directions, and the single index and the reflectance follow from the mean electronic permittivity. The principal indices are listed lowest first, and the birefringence is their spread.", "Tensors have x along a and y in the plane of a and b, and a Born tensor is that of the atom at its site's listed position, with a row for each direction of the field. An element's sites are numbered in the structure's order.", "The listed frequencies are harmonic, at Γ and transverse, with each degenerate set given once. Stability away from Γ wasn't calculated.", "The values leave out spin–orbit coupling.", "The remaining notes are on the crystal's structure and ground state.", "A measured crystal that otherwise matches it is reported with a distortion to a lower symmetry, which the calculated one lacks.", "r²SCAN+rVV10 puts Cu's and Ag's filled d levels too high, so such a compound's gap is typically 0.6 to 1.1 eV too narrow, and can close.", "With spin–orbit coupling a gap in r²SCAN+rVV10 is usually too narrow, so it needn't be nearer the real one than the gap without."], "caution": "Some of these results are doubtful; see the notes after them.", "structure": {"cell": {"a": 4.524, "b": 14.792, "c": 11.868}, "sites": [["Ba", "4c", 0, 0.2527, 0.25], ["La", "4a", 0, 0, 0], ["Cu", "4c", 0, 0.5336, 0.25], ["Te", "4c", 0, 0.9303, 0.25], ["Te", "8f", 0, 0.3582, 0.5721]], "relaxed_in": "r²SCAN+rVV10", "starting_structure": "a calculated one from the Open Quantum Materials Database"}, "values": {"static_permittivity": 14.9, "electronic_permittivity": 7.79, "ionic_permittivity": 7.12, "refractive_index": 2.79, "principal_refractive_indices": [2.673, 2.845, 2.85], "birefringence": 0.177, "reflectance_below_the_gap": 0.223, "electronic_polarisability_Å3_per_formula_unit": 32.9, "static_permittivity_tensor": [[14.6, 0, 0], [0, 13.0, 0], [0, 0, 17.1]], "electronic_permittivity_tensor": [[8.09, 0, 0], [0, 7.15, 0], [0, 0, 8.12]], "born_charges_e": [{"site": "Ba", "mean": 2.92, "tensor": [[2.75, 0, 0], [0, 3.46, 0], [0, 0, 2.55]]}, {"site": "La", "mean": 3.88, "tensor": [[4.37, 0, 0], [0, 2.46, 0.42], [0, 0.65, 4.81]]}, {"site": "Cu", "mean": 0.55, "tensor": [[0.69, 0, 0], [0, 0.46, 0], [0, 0, 0.49]]}, {"site": "Te1", "mean": -2.46, "tensor": [[-2.09, 0, 0], [0, -1.99, 0], [0, 0, -3.31]]}, {"site": "Te2", "mean": -2.44, "tensor": [[-2.86, 0, 0], [0, -2.2, 0.31], [0, 0.56, -2.27]]}], "infrared_active_frequencies_cm-1": [31, 54, 61, 66, 83, 83, 87, 106, 106, 120, 121, 126, 143, 148, 155, 155], "permittivity_that_each_adds": [0.52, 0.09, 0.73, 0.7, 0.01, 0.44, 0.45, 0.09, 0.23, 2.0, 0.17, 0.6, 0.09, 0.34, 0.05, 0.61], "other_optical_frequencies_cm-1": [44, 46, 47, 53, 70, 73, 76, 100, 104, 110, 115, 116, 118, 120, 133, 137, 143], "highest_polar_longitudinal_frequency_cm-1": 180}, "ground_state": {"method": "r²SCAN+rVV10", "program": "dft", "energy_above_hull_meV_per_atom": 0, "magnetic_order": "none"}, "notes_on_the_results": {"notes": ["The least direct gap is only 1.28 eV in r²SCAN+rVV10, whose gaps are usually too narrow, so the electronic permittivity and the figures that grow with it may be too large. In our tests r²SCAN's ε∞ was 7% above measurement in GaAs, but 29% in Cu₂O, whose band edge has d states.", "Of the 7.12 that the ions add to the mean permittivity, 2.00 comes from the vibration at 120 cm⁻¹ (kinetic energy 48% Te, 40% La and 10% Ba), 0.73 from that at 61 cm⁻¹ (53% Te, 26% La and 21% Cu) and 0.70 from that at 66 cm⁻¹ (51% Te, 23% Cu, 15% Ba and 11% La). The lowest vibration that adds 0.1 or more is at 31 cm⁻¹ (44% Te, 30% La and 25% Ba), and adds 0.52. The polar vibrations' mean frequency, weighted by what each adds and taken over inverse squares, is 73 cm⁻¹.", "The lowest optical vibration's kinetic energy is 44% Te, 30% La and 25% Ba, and the highest one's 55% Te and 44% La.", "The structure's symmetry forbids piezoelectricity."]}, "run_times": {"this_property": ["r²SCAN+rVV10 finite-difference Γ-point phonons with their ground state (12 atoms, 81 k-points): 3.5 min on 16 vCPUs (Intel Xeon).", "r²SCAN DFPT permittivity and Born charges with their ground state (12 atoms, 81 k-points, further k-points of its own for the field's response): 1.8 min on 16 vCPUs (Intel Xeon).", "Together these used 83 vCPU-minutes."]}}